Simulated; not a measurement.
{"formula": "CaSn4Se5", "space_group": "Immm", "property": "Bader charges", "method": {"name": "r²SCAN+rVV10, with Bader's analysis of the density", "program": "our DFT code", "known_error": "In our tests on over 100 crystals, our DFT code's and VASP's mean charges of an element differed by 0.01 e in the median, and by about 0.3 e at most, in perchlorates, where our DFT code's match a calculation with all the electrons."}, "notes": ["Sites are numbered by element in the order of the structure's list, and are given only where an element's atoms differ by 0.05 e or more.", "A Bader charge is not an oxidation state: in a salt it's usually smaller, and in an alloy it also counts how the atoms share the space.", "Our own script averages the atoms' charges, and gives any maximum of the density on a bond between two like atoms of a non-metal or metalloid to those atoms.", "The values leave out spin–orbit coupling."], "caution": "The crystal's structure or ground state is in some doubt; see the notes after the results.", "structure": {"cell": {"a": 4.233, "b": 5.978, "c": 21.226}, "sites": [["Ca", "2a", 0, 0, 0], ["Sn", "4i", 0, 0, 0.2006], ["Sn", "4i", 0, 0, 0.4007], ["Se", "2d", 0.5, 0, 0.5], ["Se", "4j", 0.5, 0, 0.0978], ["Se", "4j", 0.5, 0, 0.2999]], "relaxed_in": "r²SCAN+rVV10", "starting_structure": "a calculated one from the Alexandria database"}, "values": {"mean_charges_e": {"Ca": 1.49, "Sn": 0.93, "Se": -1.04}, "charges_of_unlike_sites_e": {"Se1": -1.1, "Se2": -1.12, "Se3": -0.93}, "mean_basin_volumes_Å3": {"Ca": 14.2, "Sn": 23.6, "Se": 32.0}}, "ground_state": {"method": "r²SCAN+rVV10", "program": "our DFT code", "energy_above_hull_meV_per_atom": 51, "magnetic_order": "none"}, "notes_on_the_results": {"notes": ["The remaining notes are on the crystal's structure and ground state.", "In r²SCAN+rVV10, a gap as narrow as this crystal's is often half the real one, or less."]}, "run_times": {"this_property": ["Our DFT code, r²SCAN+rVV10 single point with Bader charges (10 atoms, 200 k-points): 34 s on 4 vCPUs (AMD EPYC)."]}}